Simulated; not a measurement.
{"formula": "Sc11Mg9Co4", "space_group": "Cmmm", "property": "orbital make-up of the electronic states", "method": {"name": "r²SCAN, with Löwdin's projections of the states", "program": "our DFT code", "known_error": "In our tests on 61 crystals, our DFT code and VASP agreed within 0.05 eV on a centre and 1 point on a share nine times in ten, but another choice of orbitals often changes a share by 10 to 60% of itself, and typically moves a centre by 0.1 eV, or by 0.3 for an early metal's d and 0.7 for a metal's p."}, "notes": ["Our DFT code projects the states on free atoms' orbitals, made orthogonal by Löwdin's method, and our own script averages over energy, so counts and shares are approximate.", "The remaining notes are on the crystal's structure and ground state.", "r²SCAN puts the magnetic metals Cr, Fe and Co too low in energy beside many of their compounds, so one that has been made can seem unstable, most of all where that element is among its competing phases.", "r²SCAN can give a metal moments that are too large, or that the real one lacks, and can choose the wrong order."], "values": {"filled_shells": null, "shares_at_the_fermi_level_percent": null}, "structure": {"cell": {"a": 14.01, "b": 20.947, "c": 3.4}, "sites": [["Sc", "2a", 0, 0, 0], ["Sc", "4g", 0.3047, 0, 0], ["Sc", "4i", 0, 0.1533, 0], ["Sc", "4i", 0, 0.3624, 0], ["Sc", "8p", 0.2372, 0.3387, 0], ["Mg", "2c", 0.5, 0, 0.5], ["Mg", "8q", 0.1129, 0.2511, 0.5], ["Mg", "8q", 0.1455, 0.0735, 0.5], ["Co", "8q", 0.1348, 0.4068, 0.5]], "relaxed_in": "r²SCAN", "starting_structure": "a calculated one from the Alexandria database"}, "ground_state": {"method": "r²SCAN", "program": "our DFT code", "energy_above_hull_meV_per_atom": 61, "magnetic_order": "ferrimagnetic", "kind_of_order_is_decided_in_this_method": false}, "notes_on_the_results": {"notes": ["A run for this analysis departs from the ground state's: a moment differs by 0.37 μB. So one of the two isn't converged, or they are in different states. For that reason its figures, which follow, don't count as the crystal's values. Filled states per atom, of the shells that this analysis covers, with their centre, and in brackets their mean energies around the 10% and the 90% mark: Sc 3d, 2.0 electrons at −1.27 eV (−2.94 to −0.22); Co 3d, 7.9 electrons at −2.08 eV (−3.10 to −1.11). Energies are from the Fermi level, and states are counted down to −12 eV, or −17 for Sc 3d. A shell may have gaps between its marks, and a little weight in a distant band can pull either one far out. The d shell of Sc is wide enough to take in part of its neighbours' states, so its count can be too high.", "A run for this analysis departs from the ground state's: a moment differs by 0.37 μB. So one of the two isn't converged, or they are in different states. For that reason its figures, which follow, don't count as the crystal's values. States at the Fermi level, per eV and per atom of each element: Sc 3d 0.978 and Co 3d 0.162. So the states there are 66% Sc 3d, 4% Co 3d and 30% in other orbitals. The d shell of Sc is wide enough to take in part of its neighbours' states, so its share can be too high. All the states, of both spins, per eV and atom: 0.683 at the Fermi level. Below it they average 0.688 over 0.3 eV and 0.873 over 1.5 eV, and above it 0.775 and 0.863. Within 1.5 eV of the Fermi level, and averaged over about 0.1 eV, that density is highest (1.28) at +1.35 eV. It is lowest (0.64) at +0.40 eV."]}, "run_times": {"this_property": ["Our DFT code, r²SCAN single point with density of states, 2 runs (24 atoms, 684-point k-mesh for the density of states, spin-polarised): 5.8 min (400 k-points) and 6.8 min (99 k-points) on 16 vCPUs (AMD EPYC)."]}}